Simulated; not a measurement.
{"material": "In(101) on ZnTiO₃(0001) (ilmenite structure)", "family": "metal films on oxides and halides", "design": {"metal": "In(101)", "substrate": "ZnTiO3(0001)"}, "interface": "In(101) on ZnTiO₃(0001) (ilmenite structure)", "metal_structure": "body-centred tetragonal", "model": "A clean film on a clean face, at 0 K. It is strained to a common cell with at least six of its atoms to a layer, and never to a smaller one or a multiple of that, even where the two lattices match, so it usually meets the face at many different sites. The work of adhesion is the work to part them, or twice the metal's surface energy if that is less. The contact angle follows from it by the Young–Dupré equation.", "method": "r²SCAN+rVV10 with PAW at 450 eV, in the DFT code. The learned potential PET-MAD searched for the face's reconstruction and the film's placing, and DFT relaxed the lowest that it found, with the ceramic's lower half held and the film's outer layers rigid. There is no dipole correction. Each material's crystal and surface energy, and an insulator's band edges, were calculated once beforehand, and aren't among this design's timed runs.", "check_against_measurements": {"summary": "The work of adhesion was compared with published wetting, mostly read at second hand (Harding 1970, Ogino 1973, Li 1992, Gladkikh 2015, and others). Nearly all is of liquid drops, whose works were divided by 0.78, the median ratio of the liquids' measured tensions to the calculated surface energies. On 46 pairs, changes were 0.73 J/m² off, against 0.84 for predicting none, but changes of substrate alone were no better than predicting none, and Fe, Co and Ni on silica came out about 1 J/m² too low. So the least change is supported only for a change of metal. A single contact angle, fitted to all pairs, does better, at 0.60. Pairs that reacted in the laboratory were left out, though some are allowed here, such as Ti on MgO. The angle was not scored, and the height and the barrier are unchecked. Three pairs that were found later, on Y₂O₃ and BaTiO₃, were missed by 0.4 to 0.6 J/m², and leave those figures nearly as they are. Only 16 of the listed crystals were compared, so the rest are unchecked, as are films of Sb, Bi and compounds.", "properties": {"work of adhesion": {"bar": "missed, with an error in a change of 0.73 J/m² where at most 0.45 was allowed, and 73% of signs right where 80% were needed", "least_change_taken_as_resolved": "0.8 J/m²"}}, "failed": {"a work of adhesion's change between two substrates": "an error in a change of 0.68 J/m², against a bar of 0.45 and 0.60 for predicting no change"}}, "warnings": ["There is no Hubbard U, and no spin unless the metal is a magnet, so electrons that pass to the oxide's cations are poorly described."], "work_of_adhesion_J_per_m2": 0.83, "work_to_part_J_per_m2": 0.83, "work_to_part_before_sides_relax_J_per_m2": 1.33, "work_to_part_by_PET_MAD_J_per_m2": 0.45, "given_back_as_sides_relax_J_per_m2": {"film": 0.11, "ceramic": 0.39}, "contact_angle_degrees": 52, "metal_surface_energy_J_per_m2": 0.52, "ceramic_surface_energy_mean_of_both_faces_J_per_m2": 0.95, "first_layer_above_highest_ceramic_atom_angstrom": 2.09, "first_layer_to_nearest_ceramic_atom": {"In–Zn": {"least_angstrom": 2.71, "mean_angstrom": 2.93, "film_atoms": 7, "film_atoms_near_the_least": 5, "near_means_within_angstrom": 0.35}, "In–O": {"least_angstrom": 2.37, "mean_angstrom": 3.04, "film_atoms": 7, "film_atoms_near_the_least": 2, "near_means_within_angstrom": 0.35}, "In–Ti": {"least_angstrom": 3.24, "mean_angstrom": 4.02, "film_atoms": 7, "film_atoms_near_the_least": 1, "near_means_within_angstrom": 0.35}}, "in_the_top_angstrom_of_a_cell_of_the_bare_face": "1 Zn and 3 O", "area_angstrom2": 66.5, "film_principal_strains": [0.026, -0.0251], "angle_as_laid_between_film_shortest_in_plane_bond_and_face_shortest_repeat_degrees": 10.9, "k_mesh": [4, 4, 1], "electron_barrier_with_HSE06_edges_eV": 1.65, "ceramic_HSE06_gap_on_its_mesh_eV": 4.86, "barrier_range_over_the_middle_atoms_eV": 0.15, "barrier_definition": "The bulk's HSE06 conduction edge, lined up on the electrostatic potential at the slab's middle atoms, less the slab's r²SCAN+rVV10 Fermi level. The range is the span of those atoms' line-ups. That span is between single sites of a thin, relaxed slab, and isn't the mean's error. In 173 test designs the innermost atoms alone moved the mean by at most about 0.25 eV.", "bulk_HSE06_and_r2SCAN_edges_seconds_on_16_CPUs": 42, "crystals": ["ZnTiO₃ is indexed in R-3, with a = 5.060 Å, c = 13.821 Å, as DFT relaxed it. It started from the Materials Project's entry mp-14142, which PET-MAD relaxed first."], "structure_relaxed_by_PET_MAD": {"cell_angstrom": [[-7.589, -4.382, 0.0], [0.0, -8.764, 0.0], [0.0, 0.0, 29.153]], "elements": ["Zn", "Zn", "Zn", "O", "O", "O", "O", "O", "O", "O", "O", "O", "Ti", "Ti", "Ti", "Ti", "Ti", "Ti", "O", "O", "O", "O", "O", "O", "O", "O", "O", "Zn", "Zn", "Zn", "Zn", "Zn", "Zn", "O", "O", "O", "O", "O", "O", "O", "O", "O", "Ti", "Ti", "Ti", "Ti", "Ti", "Ti", "O", "O", "O", "O", "O", "O", "O", "O", "O", "Zn", "Zn", "Zn", "In", "In", "In", "In", "In", "In", "In", "In", "In", "In", "In", "In", "In", "In", "In", "In", "In", "In", "In", "In", "In", "In", "In", "In", "In", "In", "In", "In"], "positions_angstrom": [[-5.059, -8.76, 5.5], [-2.529, -4.378, 5.5], [-7.589, -13.142, 5.5], [-4.174, -7.134, 5.746], [-1.644, -2.752, 5.746], [-6.703, -11.516, 5.746], [-4.379, -4.427, 5.747], [-1.849, -8.808, 5.747], [-6.908, -8.808, 5.747], [-6.621, -5.956, 5.749], [-4.091, -10.338, 5.749], [-1.561, -5.956, 5.749], [-2.529, -7.299, 6.578], [-7.589, -7.299, 6.578], [-5.059, -11.681, 6.578], [-5.06, -5.84, 7.065], [-2.53, -10.222, 7.065], [-0.0, -5.84, 7.065], [-3.387, -5.98, 7.934], [-0.857, -1.598, 7.934], [-5.917, -10.362, 7.934], [-0.952, -7.219, 7.933], [-6.011, -7.219, 7.933], [-3.481, -2.837, 7.933], [-3.243, -8.705, 7.935], [-0.713, -4.323, 7.935], [-5.773, -4.323, 7.935], [-5.06, -8.764, 8.788], [-2.53, -4.382, 8.788], [0.0, 0.0, 8.788], [-2.527, -7.276, 9.489], [0.026, -2.931, 9.493], [-5.079, -2.93, 9.496], [-6.731, -5.708, 10.407], [-4.194, -10.082, 10.362], [-1.651, -5.7, 10.43], [-4.332, -7.356, 10.405], [-1.81, -2.978, 10.363], [-6.892, -11.736, 10.427], [-4.099, -4.455, 10.397], [-1.566, -8.839, 10.372], [-6.625, -8.867, 10.416], [-5.048, -5.838, 11.277], [-2.526, -10.222, 11.154], [0.01, -5.833, 11.32], [-5.06, -8.768, 11.716], [-2.512, -4.375, 11.712], [0.012, -8.765, 11.708], [-5.961, -4.535, 12.573], [-3.367, -8.923, 12.587], [-0.868, -4.491, 12.589], [-3.48, -5.688, 12.569], [-0.968, -1.38, 12.594], [-5.963, -10.141, 12.597], [-5.731, -7.283, 12.571], [-3.214, -2.833, 12.595], [-0.712, -7.289, 12.651], [-2.585, -7.236, 13.205], [0.071, -2.928, 13.251], [-5.07, -2.975, 13.24], [-6.807, -6.029, 15.69], [-8.767, -8.741, 15.608], [-11.198, -11.589, 15.785], [-7.926, -11.831, 15.21], [-13.25, -14.005, 15.563], [-10.087, -14.572, 14.384], [-11.917, -8.32, 15.779], [-12.43, -10.098, 18.362], [-7.006, -8.166, 18.319], [-9.161, -10.707, 18.28], [-13.532, -15.722, 18.31], [-11.328, -13.303, 18.324], [-8.159, -13.763, 18.266], [-10.205, -7.528, 18.307], [-13.822, -8.806, 20.954], [-8.401, -6.928, 20.954], [-10.57, -9.432, 20.954], [-7.317, -10.058, 20.954], [-12.738, -11.936, 20.954], [-9.486, -12.562, 20.954], [-11.654, -15.066, 20.954], [-14.043, -10.805, 23.653], [-8.622, -8.927, 23.653], [-10.791, -11.431, 23.653], [-7.538, -12.057, 23.653], [-12.959, -13.935, 23.653], [-9.706, -14.561, 23.653], [-11.875, -8.302, 23.653]]}, "structure_relaxed_by_DFT": {"cell_angstrom": [[-7.589, -4.382, 0.0], [0.0, -8.764, 0.0], [0.0, 0.0, 29.153]], "elements": ["Zn", "Zn", "Zn", "O", "O", "O", "O", "O", "O", "O", "O", "O", "Ti", "Ti", "Ti", "Ti", "Ti", "Ti", "O", "O", "O", "O", "O", "O", "O", "O", "O", "Zn", "Zn", "Zn", "Zn", "Zn", "Zn", "O", "O", "O", "O", "O", "O", "O", "O", "O", "Ti", "Ti", "Ti", "Ti", "Ti", "Ti", "O", "O", "O", "O", "O", "O", "O", "O", "O", "Zn", "Zn", "Zn", "In", "In", "In", "In", "In", "In", "In", "In", "In", "In", "In", "In", "In", "In", "In", "In", "In", "In", "In", "In", "In", "In", "In", "In", "In", "In", "In", "In"], "positions_angstrom": [[-5.059, -8.76, 5.5], [-2.529, -4.378, 5.5], [-7.589, -13.142, 5.5], [-4.174, -7.134, 5.746], [-1.644, -2.752, 5.746], [-6.703, -11.516, 5.746], [-4.379, -4.427, 5.747], [-1.849, -8.808, 5.747], [-6.908, -8.808, 5.747], [-6.621, -5.956, 5.749], [-4.091, -10.338, 5.749], [-1.561, -5.956, 5.749], [-2.529, -7.299, 6.578], [-7.589, -7.299, 6.578], [-5.059, -11.681, 6.578], [-5.06, -5.84, 7.065], [-2.53, -10.222, 7.065], [-0.0, -5.84, 7.065], [-3.387, -5.98, 7.934], [-0.857, -1.598, 7.934], [-5.917, -10.362, 7.934], [-0.952, -7.219, 7.933], [-6.011, -7.219, 7.933], [-3.481, -2.837, 7.933], [-3.243, -8.705, 7.935], [-0.713, -4.323, 7.935], [-5.773, -4.323, 7.935], [-5.06, -8.764, 8.788], [-2.53, -4.382, 8.788], [0.0, 0.0, 8.788], [-2.527, -7.278, 9.526], [0.023, -2.93, 9.527], [-5.08, -2.931, 9.529], [-6.728, -5.693, 10.374], [-4.197, -10.073, 10.338], [-1.65, -5.692, 10.402], [-4.347, -7.36, 10.374], [-1.819, -2.982, 10.338], [-6.9, -11.735, 10.397], [-4.092, -4.463, 10.371], [-1.56, -8.843, 10.348], [-6.621, -8.87, 10.39], [-5.05, -5.838, 11.271], [-2.528, -10.224, 11.152], [0.01, -5.833, 11.31], [-5.059, -8.759, 11.702], [-2.518, -4.377, 11.702], [0.014, -8.768, 11.692], [-5.949, -4.524, 12.539], [-3.373, -8.927, 12.552], [-0.87, -4.496, 12.568], [-3.48, -5.709, 12.536], [-0.972, -1.373, 12.558], [-5.972, -10.135, 12.571], [-5.746, -7.27, 12.535], [-3.208, -2.834, 12.56], [-0.702, -7.284, 12.622], [-2.575, -7.248, 13.23], [0.062, -2.925, 13.275], [-5.064, -2.964, 13.257], [-6.728, -6.053, 15.607], [-8.776, -8.823, 15.492], [-11.218, -11.536, 15.727], [-7.861, -11.88, 15.166], [-13.244, -13.957, 15.473], [-10.067, -14.555, 14.386], [-11.858, -8.338, 15.687], [-12.438, -10.106, 18.247], [-6.992, -8.219, 18.161], [-9.14, -10.773, 18.149], [-13.512, -15.753, 18.151], [-11.302, -13.363, 18.163], [-8.166, -13.816, 18.107], [-10.16, -7.554, 18.16], [-13.846, -8.793, 20.787], [-8.425, -6.915, 20.787], [-10.593, -9.419, 20.787], [-7.34, -10.045, 20.787], [-12.762, -11.923, 20.787], [-9.509, -12.549, 20.787], [-11.677, -15.053, 20.787], [-14.067, -10.792, 23.486], [-8.646, -8.914, 23.486], [-10.814, -11.418, 23.486], [-7.562, -12.044, 23.486], [-12.982, -13.922, 23.486], [-9.73, -14.548, 23.486], [-11.898, -8.289, 23.486]]}, "notes_on_the_results": {"warnings": ["The ceramic's top, from which the height is taken, is at its highest Zn, and 0.49 Å above the bare face's. Of the atoms in its outer 1 Å, 3 of 3 Zn have risen by 0.45 to 0.49 Å. The rest have kept their heights within 0.1 Å."]}, "run_times": ["search of a film's placings with PET-MAD (88 atoms): 89 s on 16 vCPUs (AMD EPYC).", "r²SCAN+rVV10 relaxation of a slab, 5 runs (28 to 88 atoms): 52 to 326 s each on 16 vCPUs (AMD EPYC, Intel Xeon).", "r²SCAN+rVV10 levels of a slab (88 atoms): 75 s on 16 vCPUs (AMD EPYC)."]}